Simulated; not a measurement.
{"formula": "Pt5Al3", "space_group": "Pbam", "property": "lattice thermal conductivity", "of": {"temperature_K": 300}, "method": {"name": "the phonons' Boltzmann equation with three-phonon, four-phonon and isotope scattering but none by electrons, and wave-like tunnelling between branches, on forces from r²SCAN", "program": "The DFT code, phono3py 4.13 and FourPhonon 1.3, with our own scripts for the force constants", "known_error": "In our test on six metals, against the lattice's part in published calculations that have the electrons' scattering, three came within 15% and three were about 2 to 4 times too high, and four carbides and nitrides that we checked for their high values were 4 to 9 times too high."}, "notes": ["The conductivity is a mean over directions, for the perfect lattice as it is at 0 K, whether or not that survives to this temperature.", "The force constants were fitted to the forces in 86 randomly displaced supercells, without the long-range forces of Born charges, which need a gap.", "In r²SCAN the crystal has no gap, or one of under 0.1 eV. Heat that electrons carry, which is most of a good metal's, is left out, and so is their scattering of phonons. In our test, InAs, InSb and black phosphorus, whose calculated gaps are under 0.1 eV, came within 13% of their measured conductivities. Cu, TiC and θ-TaN came within 15% of the lattice's part in published calculations that have that scattering, but W was 4 times as high. Al was about 2 to 3.5 times as high as published even without it. TiN, HfN, TaC and NbC, which were checked for their high values, were 4 to 9 times as high as published lattice parts.", "The strongest bonds set the cubic forces' share, which says little of a loosely held atom.", "The carriers' medians are weighted by the heat that each mode carries, and that of the free path needn't be the product of the other two. These medians follow whichever modes still carry the heat, so more scattering can raise them.", "Branches are counted from the lowest at each wavevector.", "The phonons' mesh has 495 wavevectors, and a listed mode's share of the heat is that of all its equivalent wavevectors together. The modes nearest Γ also stand for the longer waves that the mesh misses, so their shares, and those of the lowest frequencies, depend on the mesh.", "Tunnelling between branches is in the conductivity, and is left out of the shares of the heat and of the medians. Tunnelling isn't calculated again for any figure in grains, with one isotope or without four-phonon scattering.", "The grains' walls are taken to scatter every phonon.", "The heat capacity and the diffusivity too are the vibrations' alone.", "The supercells' electrons are smeared by 0.2 eV, which weakens any anomaly that comes from the Fermi surface.", "Wavevectors q are in the reciprocal axes of the conventional cell.", "The values leave out spin–orbit coupling."], "structure": {"cell": {"a": 5.423, "b": 10.797, "c": 3.97}, "sites": [["Pt", "2a", 0, 0, 0], ["Pt", "4g", 0.0692, 0.2686, 0], ["Pt", "4h", 0.2076, 0.6073, 0.5], ["Al", "2c", 0, 0.5, 0], ["Al", "4h", 0.1834, 0.8606, 0.5]], "relaxed_in": "r²SCAN", "starting_structure": "a calculated one from the Materials Project"}, "values": {"conductivity_W_per_m_K": 2.0, "conductivity_by_axis_W_per_m_K": {"a": 2.1, "b": 1.6, "c": 2.3}, "isotopically_pure_conductivity_W_per_m_K": 2.0, "conductivity_in_100_nm_grains_W_per_m_K": 1.6, "lattice_thermal_diffusivity_mm2_per_s": 0.75, "isochoric_heat_capacity_MJ_per_m3_K": 2.66, "heat_carriers": {"median_free_path_nm": 11, "median_speed_km_per_s": 1.8, "median_lifetime_ps": 5.2, "percent_of_heat_capacity_that_carries_half_the_heat": 1.1}, "frequency_below_which_heat_is_carried_cm-1": {"50%": 47, "90%": 123}, "percent_of_heat_by_frequency_cm-1": {"0 to 40": 43, "40 to 60": 20, "60 to 80": 13, "80 to 100": 9, "100 to 120": 5, "120 to 140": 4, "140 to 160": 3, "over 160": 3}, "percent_of_heat_by_branch": {"1": 20, "2": 14, "3": 18, "4": 7, "5": 2, "6": 4, "7 to 48": 35}, "modes_that_carry_the_most_heat": [{"branch": 3, "at": "q = (0, 0, 1/11)", "equivalent_wavevectors": 2, "frequency_cm-1": 34, "speed_km_per_s": 4.3, "lifetime_ps": 35, "percent_of_heat": 5.5}, {"branch": 3, "at": "q = (0, 1/5, 0)", "equivalent_wavevectors": 2, "frequency_cm-1": 27, "speed_km_per_s": 4.2, "lifetime_ps": 31, "percent_of_heat": 3.6}, {"branch": 3, "at": "q = (1/9, 0, 0)", "equivalent_wavevectors": 2, "frequency_cm-1": 31, "speed_km_per_s": 4.1, "lifetime_ps": 19, "percent_of_heat": 2.5}, {"branch": 4, "at": "q = (1/9, 0, 1/11)", "equivalent_wavevectors": 4, "frequency_cm-1": 48, "speed_km_per_s": 4.1, "lifetime_ps": 11, "percent_of_heat": 2.4}, {"branch": 3, "at": "q = (1/9, 1/5, 0)", "equivalent_wavevectors": 4, "frequency_cm-1": 39, "speed_km_per_s": 3.6, "lifetime_ps": 13, "percent_of_heat": 2.1}, {"branch": 4, "at": "q = (0, 1/5, 1/11)", "equivalent_wavevectors": 4, "frequency_cm-1": 44, "speed_km_per_s": 4.0, "lifetime_ps": 9.2, "percent_of_heat": 1.9}, {"branch": 1, "at": "q = (1/9, 1/5, 0)", "equivalent_wavevectors": 4, "frequency_cm-1": 22, "speed_km_per_s": 2.2, "lifetime_ps": 27, "percent_of_heat": 1.7}, {"branch": 1, "at": "q = (0, 1/5, 1/11)", "equivalent_wavevectors": 4, "frequency_cm-1": 20, "speed_km_per_s": 2.0, "lifetime_ps": 31, "percent_of_heat": 1.7}], "heat_capacity_weighted_anharmonic_linewidth_percent_of_frequency": 3.7, "cubic_forces_at_classical_thermal_displacements_percent_of_harmonic": 18, "four_phonon_percent_of_heat_carrying_phonons_scattering": 11, "tunnelling_percent_of_conductivity": 12}, "ground_state": {"method": "r²SCAN", "program": "dft", "energy_above_hull_meV_per_atom": 0, "magnetic_order": "none"}, "notes_on_the_results": {"notes": ["The conductivity would be 12% higher without four-phonon scattering, and 1% lower in the relaxation-time approximation.", "Our own correction for the longest sound waves, which phono3py's mesh samples poorly, gives 12% of the conductivity.", "A separate calculation of its harmonic spectrum, by frozen waves, found no imaginary mode at its own wavevectors."]}, "run_times": {"this_property": ["Drawing of randomly displaced supercells: 1 s on 4 vCPUs (AMD EPYC).", "r²SCAN single point, 90 runs: from 23 s (48 atoms, 36 k-points) to 1.7 min (80 atoms, 36 k-points) on 16 vCPUs (AMD EPYC), summing to 82 min.", "phono3py and FourPhonon, phonon Boltzmann transport with three-phonon scattering and randomly sampled four-phonon processes, after a fit of force constants to given forces (16 atoms, 495 three-phonon q-points): 3.5 min on 16 vCPUs (AMD EPYC).", "Together these used 23 vCPU-hours."]}}